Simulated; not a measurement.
{"formula": "RbNa2VCl6", "space_group": "R3", "property": "band gap", "method": {"name": "HSE06, without phonons or spin–orbit coupling", "program": "dft", "known_error": "In our tests on 44 magnetic insulators of 3d metals, HSE06 missed the measured gap, mostly an edge of absorption, by 0.7 eV on average, and was usually too wide."}, "notes": ["The least direct gap is taken within one spin.", "Excitations within a partly filled d shell can absorb light far below this gap.", "Coordinates of k are in the reciprocal axes of the conventional cell.", "The remaining notes are on the crystal's structure and ground state.", "r²SCAN+U+rVV10 can choose the wrong magnetic order, or give one to a crystal that really has none."], "caution": "The crystal's structure or ground state is in some doubt; see the notes after the results.", "values": {"band_gap_eV": 3.02, "gap_type": "indirect", "valence_top_at": "zone-boundary point k = (0.5, 0, 0.5)", "conduction_bottom_at": "Γ", "least_direct_gap_eV": 3.12, "least_direct_gap_at": "zone-boundary point k = (0.5, 0, 0.5)", "sizes_of_the_largest_moments_within_atomic_spheres_μB": {"V": 1.77}}, "structure": {"cell": {"a": 6.926, "c": 18.815}, "sites": [["Rb", "3a", 0, 0, 0], ["Na", "3a", 0, 0, 0.1933], ["Na", "3a", 0, 0, 0.7134], ["V", "3a", 0, 0, 0.521], ["Cl", "9b", 0.0118, 0.298, 0.4515], ["Cl", "9b", 0.0898, 0.72, 0.2663]], "relaxed_in": "r²SCAN+U+rVV10 (U = 1 eV on V)", "starting_structure": "a calculated one from the Alexandria database"}, "ground_state": {"method": "r²SCAN+U+rVV10", "program": "dft", "energy_above_hull_meV_per_atom": 64, "band_gap_eV": 1.55, "magnetic_order": "ferromagnetic", "kind_of_order_is_decided_in_this_method": false}, "notes_on_the_results": {"notes": ["Both edges belong to the majority spin.", "The remaining notes are on the crystal's structure and ground state.", "The magnetic order is undecided, since the lowest states are too close to rank with confidence.", "The gap depends on the order: in r²SCAN+U+rVV10 and on the same k-points, another state, with opposed spins and no net moment, has a gap that is 0.10 eV wider."]}, "run_times": {"this_property": ["HSE06 single point with band energies (10 atoms, 3×3×3 k-mesh, bands at 3 k-points, spin-polarised): 2.2 min on 16 vCPUs (Intel Xeon)."]}}